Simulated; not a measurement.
{"formula": "Na4USe5", "space_group": "I4/m", "property": "band gap", "method": {"name": "HSE06, without phonons or spin–orbit coupling, but for the values that name the coupling", "program": "dft", "known_error": "In our three tests on gaps that end in an empty f level, HSE06 without spin–orbit coupling lay 0 to 1.1 eV above the measured optical gap."}, "notes": ["HSE06's band edges were sought on its k-mesh, at points where the ground state's bands lie at or near their edges, and where its own levels pointed to a narrower gap. So a place that symmetry doesn't fix is usually taken from those bands, and is only rough.", "The change that spin–orbit coupling makes to the gap is from HSE06 made self-consistent with it.", "Coordinates of k are in the reciprocal axes of the conventional cell."], "values": {"band_gap_eV": 1.58, "gap_type": "indirect", "valence_top_at": "near k = (0.05, 0.72, 0)", "conduction_bottom_at": "zone-boundary point k = (0.5, 0, 0.5)", "least_direct_gap_eV": 1.63, "least_direct_gap_at": "zone-boundary point k = (0.5, 0, 0.5)", "band_gap_with_spin_orbit_eV": 1.2, "gap_type_with_spin_orbit": "indirect, but nearly direct", "least_direct_gap_with_spin_orbit_eV": 1.23}, "structure": {"cell": {"a": 9.263, "c": 5.737}, "sites": [["Na", "8h", 0.197, 0.4037, 0], ["U", "2a", 0, 0, 0], ["Se", "2b", 0, 0, 0.5], ["Se", "8h", 0.0877, 0.7276, 0]], "relaxed_in": "r²SCAN+rVV10", "starting_structure": "a calculated one from the Open Quantum Materials Database"}, "ground_state": {"method": "r²SCAN+rVV10", "program": "dft", "energy_above_hull_meV_per_atom": 52, "band_gap_eV": 0.74, "band_gap_with_spin_orbit_eV": 0.53, "magnetic_order": "none"}, "notes_on_the_results": {"notes": ["The coupling changes the ground state's gap by at most a third, and on average narrows its direct gaps by under a third of the least one, so the bands are taken not to be inverted by it."]}, "run_times": {"this_property": ["HSE06 single point with band energies, 2 runs (10 atoms, bands at 7 k-points): 96 s (45 k-points) and 2.3 min (81 k-points) on 16 vCPUs (AMD EPYC).", "HSE06+SOC single point with band energies (10 atoms, 45 k-points, bands at 3 k-points): 4.0 min on 32 vCPUs (AMD EPYC).", "Together these used 3.2 vCPU-hours."]}}